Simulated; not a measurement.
{"film": "amorphous Ga–Zn oxide (Ga:Zn = 1:5)", "defect": "one added H", "method": "Plane-wave PAW DFT in VASP 6.6.1, with the potentials In_d, Ga_d_GW, Zn, O and H, at 450 eV, in a periodic amorphous cell of about 72 metal atoms, made self-consistent at the one k-point (¼, ¼, ¼). Each run begins with a rough one in PBEsol, which in a charged cell gives a BRMIX warning, as it starts from neutral atoms. Every run is a single point at a structure that r²SCAN relaxed in our DFT code, in a cell that a learned potential had quenched. A defect's structure is a minimum from a search about one site. It needn't be the lowest there, nor its charge the stable one. The cell has one defect for about 100 O, and a uniform background cancels any charge. Its O are matched to the perfect film's by the least movement, which also names any vacant site, and a distance from the defect is from the nearest of that site and its H. r²SCAN and LAK are meta-GGAs, and HSE06 is a screened hybrid. A shift is a core electron's binding energy, as XPS sees it, less its element's mean in the perfect cell. An initial-state shift has no hole, and is that of the depth of r²SCAN's 1s level, for the metals too. A shift with the hole comes from the cost in total energy of taking an electron from one atom's O 1s, In 3d, Ga 2p or Zn 2p shell and out of the cell, while the valence electrons relax, without spin, and the atoms and the other core electrons are held. That cost less the 1s level's depth is set against its mean over eight O, or two atoms of that metal, drawn at random from the perfect cell, and the difference is added to the initial-state shift. A defect's cell is aligned with the perfect one on the levels of the half of the atoms that lie furthest from the defect. The atoms described are any hydroxyl's O, the nearest metal to any H on metal and, where electrons are trapped, the nearby metal or pair of metals whose spheres gain most s electrons in r²SCAN. Beside an H, those must also match the metals that hold the electrons in our DFT code. If that leaves no O or no metal, the most changed one is added, which is that within 4 Å whose 1s level the defect moves most, up or down. In, Ga and Zn count as bonded to O within 2.65, 2.35 and 2.5 Å, and to H within 2.45, 2.2 and 2.25, and H to O within 1.3.", "film's_making": "The film is modelled by 7 cubic, periodic and stoichiometric cells of 150 atoms, with no surface and no hydrogen of their own. A learned potential cooled each from a melt, at 30 K/ps from 1,900 to 700 K, at no pressure. Most compositions were cooled more slowly, but those like this one then tend to crystallise. 1 more of this film's cells was dropped for beginning to crystallise. r²SCAN relaxed the cells to zero pressure, though a cube keeps a shear stress of about 1 GPa, and aged them: it put a vacancy (neutral, and +2) or a proton at each O, or a hydride beside each metal atom, relaxed, undid that and relaxed again, and kept any form that was over 0.04 eV lower with no O–O or metal–metal bond. A wider search can still find lower ones. A sputtered or ALD film isn't made so, and its structure may differ.", "known_errors": "An initial-state shift can have the wrong sign beside a defect: in our first 450 or so defects, r²SCAN's hole added 0.4 to 1.0 eV at a hydroxyl, and took 0.3 to 1.0 eV from a metal with trapped electrons, 0.2 ± 0.1 from a hydride's metal and 0.1 ± 0.2 from an O beside a vacancy. Beside a charged defect that was alone, with no free carriers, the shifts would be roughly 0.2 eV higher for each positive charge and lower for each negative one, which can be 100% of them, and that isn't added. The few drawn atoms leave the zero of the shifts with a hole unsure by about 0.04 eV, or 8% of a shift of 0.5 eV. In five defects' cells, a cutoff of 600 eV or four k-points moved r²SCAN's shifts by at most 0.01 eV, or 2% of their mean size. Between gases, such shifts were within about 5% of those of PySCF with all electrons, though each metal had only two or three gases. No larger cell was tried, and no second code has repeated a film.", "lab_check": "Against hydroxyls' measured O 1s shifts in eight crystalline hydroxides and oxyhydroxides, r²SCAN's were 14% (0.16 eV) off on average, mostly too small, which passes our bar of 25%. LAK's and HSE06's were 12% off. In amorphous InGaZnO₄, ZnGa₂O₄ and ZnAl₂O₄, seven separations of O 1s from a metal's line, less the same in that metal's own oxide, were 92% (0.23 eV) off in r²SCAN, which misses that bar, though the sources themselves scatter by 0.1 to 0.3 eV. The shifts of metal–metal bonds in GaSe and InSe had the right sign and were 33% too small, but are too few for a test. No shift at a vacancy or a hydride was checked.", "series": "XPS shifts: added H atoms in amorphous Ga–Zn oxide (Ga:Zn = 1:5)", "cell": {"name": "cell 2, site 72", "atoms_with_no_defect": "Ga12 Zn60 O78", "side_Å": 12.43, "film's_density_g/cm³": 5.27}, "charge": "−1", "hydrogen_is": "H on metal", "atoms_within_4_Å_of_the_defect_or_described_below,_by_their_numbers_in_this_cell,_xyz_in_Å": "H 150: 0.00 0.00 0.00; Ga 7: 0.38 1.56 0.14; Zn 23: 0.47 -1.67 -0.91; O 72: 1.71 -1.62 0.71; O 122: -0.12 -0.67 -2.51; O 85: -1.13 2.09 1.12; O 87: 2.00 1.67 0.97; Zn 15: -0.93 1.11 -2.38; O 132: 0.11 2.46 -1.42; Zn 66: 2.86 -0.03 0.72; Zn 41: -0.82 0.91 2.86; O 107: -2.58 1.13 -1.37; Ga 0: 0.86 -1.82 2.39; O 101: -0.80 -2.50 2.14; O 146: -1.11 -3.03 -1.15; O 96: 0.65 -0.24 3.40; Zn 35: -2.56 2.61 -0.19; Zn 52: -1.69 -1.78 -2.91; Zn 27: -3.68 -0.30 -1.08; O 123: 1.65 -3.19 -1.49; Zn 62: -1.17 -3.67 0.68; O 94: 3.80 -0.02 -1.04; O 106: -2.48 0.12 3.08", "about_this_form": ["This form came from a search for H on metal, which usually isn't the lowest at this charge: in r²SCAN a hydroxyl beside a metal–metal bond is often lower.", "The film doesn't go back once this defect is undone, so its changes include a lasting rearrangement."], "atoms": [{"line": "O 1s of atom 72", "is": "the most changed O within 4 Å", "neighbours_(and_how_many_O_each_metal_has)": "Ga at 1.90 Å (4 O), Zn at 1.96 Å (4 O), Zn at 2.04 Å (4 O), Zn at 2.05 Å (4 O)", "from_the_defect_Å": 2.46, "in_the_perfect_film": "Ga at 1.85 Å (4 O), Zn at 1.91 Å (4 O), Zn at 1.93 Å (4 O)", "moved_from_there_Å": 1.23, "initial-state_shift_in_r²SCAN_eV": 0.14, "of_which_the_change_from_the_perfect_film_eV": 0.36, "shift_with_the_hole_eV": {"r²SCAN": 0.15, "LAK": 0.12, "HSE06": 0.14}}, {"line": "Ga 2p of atom 7", "is": "the nearest metal to an H on metal", "neighbours": "O at 1.83, 1.83 and 1.87 Å; H at 1.61 Å; nearest metal Zn at 2.89 Å", "from_the_defect_Å": 1.61, "in_the_perfect_film": "O at 1.79, 1.79, 1.86 and 1.95 Å; nearest metal Ga at 2.73 Å", "moved_from_there_Å": 0.97, "initial-state_shift_in_r²SCAN_eV": -0.12, "of_which_the_change_from_the_perfect_film_eV": -0.25, "shift_with_the_hole_eV": {"r²SCAN": -0.29, "LAK": -0.28, "HSE06": -0.33}}], "other_atoms_within_4_Å": {"columns": "the atom (and its neighbours), its distance from the defect in Å, its initial-state shift in r²SCAN, and the change in that from the perfect film, in eV", "rows": ["Zn 23 (4 O and 1 H, was 4 O) 1.96 0.01 0.43", "O 122 (Zn4) 2.60 -0.19 -0.05", "O 85 (Ga2Zn2) 2.63 0.16 -0.29", "O 87 (GaZn2) 2.78 -0.24 -0.12", "Zn 15 (4 O) 2.79 -0.71 0.01", "O 132 (GaZn2) 2.84 -0.28 -0.31", "Zn 66 (4 O) 2.95 -0.28 -0.19", "Zn 41 (4 O) 3.11 -0.18 0.11", "O 107 (Zn3) 3.13 -0.51 0.00", "Ga 0 (4 O) 3.13 -0.26 -0.02", "O 101 (GaZn2) 3.39 -0.33 -0.06", "O 146 (Zn5) 3.43 -0.47 -0.11", "O 96 (Ga2Zn) 3.46 0.29 0.09", "Zn 35 (4 O) 3.66 -0.08 -0.05", "Zn 52 (5 O) 3.81 -0.20 0.06", "Zn 27 (3 O) 3.84 0.63 0.09", "O 123 (Zn4) 3.89 -0.56 -0.26", "Zn 62 (4 O) 3.91 -0.46 -0.12", "O 94 (GaZn2) 3.94 -0.12 0.04", "O 106 (Zn3) 3.96 -1.03 0.03"]}, "initial-state_shifts_in_r²SCAN_of_the_cell's_78_O": {"mean_change_from_the_perfect_film_of_the_12_within_4_Å_eV": -0.06, "greatest_eV": {"here": 0.69, "at_the_same_sites_in_the_perfect_film": 0.72}, "number_over_+0.8_eV": {"here": 0, "at_the_same_sites_in_the_perfect_film": 0}}, "rough_addition_to_the_shifts_beside_the_defect_if_it_were_alone,_with_no_background_or_free_carriers,_as_a_point_charge_in_the_film's_calculated_static_permittivity_eV": -0.24, "mean_seconds_for_one_hole_on_16_vCPUs,_with_the_last_two_starting_from_r²SCAN's_orbitals": {"the start in PBEsol": 240, "r²SCAN": 315, "LAK": 358, "HSE06": 2418}, "run_times": ["r²SCAN ground state, with core levels and field gradients, in VASP, 2 runs (150 to 151 atoms): 481 to 541 s each on 16 vCPUs (AMD EPYC).", "single points with a core hole in r²SCAN, then LAK, then HSE06, in VASP, 2 runs (151 atoms): 3,021 to 3,644 s each on 16 vCPUs (AMD EPYC, Intel Xeon).", "LAK ground state, with core levels and field gradients, in VASP (151 atoms): 430 s on 16 vCPUs (Intel Xeon).", "HSE06 ground state, with core levels and field gradients, in VASP (151 atoms): 3,067 s on 16 vCPUs (AMD EPYC)."]}